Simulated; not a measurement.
{"formula": "CrTa3S6", "space_group": "P6_322", "property": "electric field gradients and quadrupole couplings", "method": {"name": "r²SCAN", "program": "dft", "known_error": "In our tests on 74 crystals, none a known magnet or with a U, 83 quadrupole couplings lay typically 10% from the measured ones, but small ones can be far off, and in four salts with nearly degenerate d orbitals Fe's Mössbauer splittings were mostly 1.6 to 3 times too large."}, "notes": ["The gradients are for atoms at rest. Vzz is the tensor's principal value of largest size. A coupling is the size of eQVzz/h, for the isotope's tabulated quadrupole moment Q (Stone, IAEA, INDC(NDS)-0833, 2021). A site's number counts its element's sites in the structure's order.", "Spin–orbit coupling is left out, which can move the gradients at and beside Ta. In our tests it moved some heavy elements' by next to nothing, and Bi's in Bi₂Se₃ by over half.", "The gradients are those of the magnetic state, whose order, uneven filling of the orbitals or slight distortion can give a site a gradient or an asymmetry that the structure's symmetry forbids. Where it makes a site's atoms differ, the largest is given. An NQR line leaves out the hyperfine field of that order, which would split it.", "The remaining notes are on the crystal's structure and ground state.", "Without a U, r²SCAN can turn an insulating sulfide or selenide with moments into a metal, as r²SCAN did GaV₄S₈ in our tests, though most such metals had no gap in HSE06 either.", "r²SCAN can give a metal moments that are too large, or that the real one lacks, and can choose the wrong order."], "caution": "Some of these results are doubtful; see the notes after them.", "values": {"sites": {"Cr": {"Vzz_1e21_V_per_m2": -2.07, "asymmetry": 0.0, "isotope": "53Cr", "quadrupole_coupling_size_MHz": 7.51, "highest_NQR_line_MHz": 3.76}, "Ta1": {"Vzz_1e21_V_per_m2": -4.17, "asymmetry": 0.0, "isotope": "181Ta", "quadrupole_coupling_size_MHz": 320, "highest_NQR_line_MHz": 68.5}, "Ta2": {"Vzz_1e21_V_per_m2": -7.5, "asymmetry": 0.0, "isotope": "181Ta", "quadrupole_coupling_size_MHz": 575, "highest_NQR_line_MHz": 123}, "S": {"Vzz_1e21_V_per_m2": 3.7, "asymmetry": 0.14, "Vzz_axis": "towards a neighbouring Cr", "isotope": "33S", "quadrupole_coupling_size_MHz": 6.2, "highest_NQR_line_MHz": 3.11}}}, "structure": {"cell": {"a": 5.752, "c": 12.262}, "sites": [["Cr", "2c", "1/3", "2/3", 0.25], ["Ta", "2a", 0, 0, 0], ["Ta", "4f", "1/3", "2/3", 0.5032], ["S", "12i", 0.0017, 0.3334, 0.1282]], "relaxed_in": "r²SCAN", "starting_structure": "a calculated one from the Materials Project"}, "ground_state": {"method": "r²SCAN", "program": "dft", "energy_above_hull_meV_per_atom": 0, "magnetic_order": "ferromagnetic"}, "notes_on_the_results": {"notes": ["Among the atoms of S, Vzz lies along 12 different directions.", "By Löwdin's projections, S's p orbital along the axis of Vzz holds 1.47 electrons, and the two across it 1.53 each on average. These counts move charge from anions to cations, so they compare only between sites with like neighbours, and to about 0.03 electron. In our tests an imbalance of under 0.2 electron followed the gradient poorly.", "At Cr, Ta1 and Ta2, a coarser mesh of k-points may change the gradient by up to a quarter, or by 0.04 × 10²¹ V/m² where it is small."]}, "run_times": {"this_property": ["r²SCAN single point with electric field gradients, 2 runs (20 atoms, spin-polarised): 43 s (324 k-points) and 66 s (726 k-points) on 16 vCPUs (AMD EPYC).", "r²SCAN single point (20 atoms, 324 k-points, spin-polarised): 50 s on 16 vCPUs (AMD EPYC).", "Together these used 42 vCPU-minutes."]}}